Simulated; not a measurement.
{"material": "amorphous SiO₂/largely crystalline HfO₂ with an oxide layer of Zr, at 3.6×10¹⁴ cations/cm²", "family": "thinner and thicker dipole layers between amorphous silica and largely crystalline hafnia", "design": {"dopant": "Zr", "codopant": null, "share": 50, "cations": 4}, "added_cations_1e14_per_cm2": {"Zr": 3.63}, "method": "Learned potentials made this structure. NEP89 quenched the two films, and PET-MAD relaxed them, and then, with every mass set to 25 u, melted the middle of the stack at 5000 K, held it at 3200 K for 4.5 ps, cooled it to 1400 K in 9 ps and then to 100 K, and relaxed it. r²SCAN at 500 eV (PAW, Γ point, dipole correction) then relaxed it for up to 12 steps, towards 0.12 eV/Å. Atoms tagged 0 stayed where the potentials put them, and those tagged 2 moved as one body. The undoped stacks' and crystalline oxides' values were calculated beforehand in the DFT code, with the same PAW files. A threshold shift is the vacuum step of a blank, which is the same stack with a layer of HfO₂, less this stack's. The blank's layer has as many cations as this one. What HSE06 adds to the blank is taken from a blank with eight. No cell was tested for whether bonds still join the silica to the hafnia.", "check_against_measurements": "At this dose the method failed its check. With La, Al and Y, mean shifts from the blank were 0.165 V off, where predicting no shift gives 0.166, though the three came out in the measured order. From the stack with no layer, which wasn't the check's zero, they were 0.05 V off. The measured values were interpolated or scaled from other doses, and the other elements and quantities are unchecked at this one. No measured shift was compared for Zr.", "limits": "There is no silicon channel, gate metal or fixed charge, and the layer was put at the interface by hand. The potentials have no explicit long-range electrostatics. PET-MAD's energies favour large dipoles more than r²SCAN's do, so it probably exaggerates differences between layers. The slab's free faces can set its gap. The melt's height is fixed by an assumed volume for each oxide, which the added thickness mostly repeats.", "note": "This is one small glass. Its step scatters from glass to glass by 0.6 to 1.2 V, depending on the layer, so only the mean of many is a prediction. A state's shares are as the DFT code divides it among the atoms, and another division would give other shares.", "zero_of_the_shifts": "The blank only adds HfO₂ to HfO₂, which should shift nothing, yet its vacuum step lies 0.21 ± 0.05 V from that of the stack with no layer, for an unknown cause. So the zero of these shifts is unsure by about that much, and those from the blank were mostly more negative than the measured ones. This layer's mean shift is negative from the blank and positive from the stack with no layer, so the calculation doesn't show which way it moves a threshold.", "threshold_shift_of_all_cells_V": {"mean": -0.005, "standard_error": 0.066, "cells": 126, "mean_from_the_stack_with_no_layer": 0.207}, "r2SCAN": {"vacuum_step_hafnia_less_silica_eV": -2.341, "slab_gap_eV": 3.967, "highest_filled_state_shares": {"O": 0.96, "Si": 0.02, "Hf": 0.01, "Zr": 0.01}, "lowest_empty_state_shares": {"O": 0.39, "Si": 0.0, "Hf": 0.6, "Zr": 0.0}, "threshold_shift_V": 0.928, "largest_force_left_eV_per_angstrom": 0.169, "dopants": {"Zr": {"effective_coordination_number": 5.2, "oxygen_bond_angstrom": 2.098, "share_of_its_oxygens_on_Si": 0.5, "share_of_its_oxygens_on_Hf": 0.5}}, "Si_O_Si_bridges": 43, "oxygens_on_one_Si": 10, "O_O_bonds": 0}, "structure_from_the_learned_potentials": {"cell_angstrom": [10.5, 10.5, 28.0], "elements": "O O O O O Si Si Si Si O Si Si O O O O O O O O Si Si O O Si Si O O O O Si O O Si Si O O Si O O Si Si Si Si O Si O O O O O O Si Si O O O Si O O O O O Si O O O O O Si O O Hf O Hf Hf Hf Hf O O O O O O O O O O O Hf O O O O O O O O O O O O O O Hf Hf Hf O O O O O Hf Hf Hf O O O O O Hf Hf Hf Hf Hf Hf O Hf O Hf Hf O O O O O Hf Hf O O Hf O O O Zr Zr O O O O O Zr O O Zr O", "tags": "011010011110010011100101011000111100001111111011100001110000000000111001221111211121211221222121121212211212212121211212122122221122111121222112111111111111", "positions_angstrom": [[1.5, 6.109, 8.746], [2.102, 0.308, 12.424], [10.08, 10.067, 12.078], [9.453, 1.032, 5.419], [8.277, 8.344, 12.083], [4.208, 8.184, 6.424], [9.647, 2.476, 6.214], [7.207, 7.21, 12.57], [9.909, 8.483, 11.835], [3.927, 9.625, 11.021], [7.021, 4.048, 9.591], [3.072, 6.487, 8.612], [7.533, 4.379, 8.115], [8.104, 5.899, 12.196], [8.498, 3.562, 5.8], [2.8, 2.696, 7.738], [2.377, 1.656, 10.111], [0.276, 1.989, 11.589], [2.935, 8.338, 13.097], [9.347, 2.106, 7.777], [7.524, 4.675, 6.529], [9.141, 5.102, 11.213], [7.769, 8.031, 7.858], [10.318, 4.635, 12.17], [6.704, 9.218, 7.888], [0.087, 6.893, 9.153], [5.874, 7.224, 11.637], [3.265, 4.152, 5.654], [8.193, 6.123, 6.144], [9.105, 8.671, 5.618], [1.873, 1.748, 11.664], [6.249, 3.085, 12.416], [9.266, 0.557, 9.877], [6.749, 1.956, 11.358], [9.963, 10.041, 5.93], [0.976, 9.902, 5.411], [5.645, 8.907, 6.702], [2.952, 1.328, 8.603], [5.897, 0.596, 11.224], [2.572, 2.693, 12.814], [4.967, 6.071, 10.937], [3.38, 9.767, 12.538], [9.572, 0.926, 11.408], [6.717, 3.552, 13.91], [9.608, 5.821, 9.841], [2.338, 2.895, 6.181], [8.194, 1.524, 11.969], [3.776, 6.702, 10.048], [5.966, 5.181, 10.016], [3.351, 7.867, 7.777], [0.69, 3.065, 6.049], [9.98, 10.101, 7.552], [4.397, 5.188, 6.292], [5.053, 10.318, 10.08], [5.91, 9.186, 9.309], [4.227, 5.162, 12.033], [5.934, 4.643, 6.089], [2.359, 10.478, 6.026], [3.961, 5.355, 7.86], [3.424, 9.337, 5.604], [2.252, 0.192, 7.658], [2.692, 1.472, 5.431], [4.458, 0.77, 8.866], [8.807, 7.499, 6.751], [10.143, 7.243, 7.614], [4.354, 6.725, 5.677], [0.003, 8.09, 10.302], [8.287, 3.904, 10.591], [6.478, 2.544, 9.843], [9.003, 0.622, 8.334], [7.481, 0.161, 7.904], [0.245, 7.701, 12.971], [3.963, 4.937, 22.16], [5.113, 3.186, 22.585], [7.96, 8.24, 18.396], [5.253, 3.039, 16.272], [0.237, 6.793, 17.29], [0.605, 10.174, 16.962], [10.363, 3.196, 22.589], [6.472, 1.467, 17.175], [3.968, 3.255, 18.05], [1.528, 3.046, 18.956], [2.671, 3.194, 22.536], [3.719, 6.382, 14.962], [5.433, 4.938, 20.771], [9.68, 1.09, 17.466], [6.176, 5.029, 16.855], [5.432, 8.439, 20.769], [10.359, 10.195, 22.584], [5.553, 10.079, 17.189], [7.917, 10.193, 22.535], [7.959, 8.443, 20.577], [5.434, 1.441, 20.766], [7.077, 10.139, 18.821], [2.668, 10.191, 22.532], [10.375, 6.514, 15.359], [1.209, 4.923, 17.218], [2.712, 1.446, 20.577], [1.67, 5.463, 13.825], [2.71, 8.445, 20.572], [1.658, 10.167, 18.709], [5.11, 10.19, 22.582], [5.108, 6.688, 22.584], [6.837, 8.426, 16.779], [5.507, 6.785, 15.718], [1.298, 10.196, 21.059], [3.029, 1.406, 18.386], [7.961, 4.942, 20.579], [10.359, 6.692, 22.585], [4.136, 0.988, 16.466], [7.916, 6.696, 22.535], [4.386, 8.479, 16.608], [6.552, 3.19, 21.059], [7.954, 1.649, 18.434], [1.301, 3.196, 21.061], [3.94, 6.429, 18.146], [6.68, 6.747, 19.009], [7.963, 1.445, 20.578], [9.766, 8.73, 17.575], [7.92, 3.193, 22.536], [2.779, 4.882, 18.502], [3.961, 8.439, 22.157], [9.211, 8.442, 22.163], [7.486, 4.966, 18.4], [6.547, 6.689, 21.06], [9.214, 4.942, 22.163], [2.667, 6.694, 22.528], [3.966, 1.439, 22.16], [1.524, 6.79, 18.954], [0.27, 3.032, 17.17], [6.549, 10.191, 21.059], [0.182, 8.445, 20.773], [1.698, 1.557, 16.866], [6.7, 3.201, 19.021], [1.694, 8.178, 16.69], [5.523, 4.57, 14.486], [9.215, 1.445, 22.164], [3.101, 8.247, 18.259], [0.184, 1.448, 20.773], [2.712, 4.94, 20.575], [1.296, 6.694, 21.056], [0.171, 3.3, 15.24], [4.149, 0.056, 13.761], [0.182, 4.944, 20.771], [3.471, 4.577, 13.717], [2.778, 1.176, 14.686], [8.946, 3.512, 17.924], [3.51, 3.104, 15.219], [6.663, 7.214, 14.125], [4.22, 10.101, 18.674], [8.965, 6.35, 18.072], [10.073, 4.82, 14.135], [1.361, 10.282, 15.113], [8.17, 4.173, 14.178], [1.727, 7.404, 14.334], [6.455, 2.299, 14.889]]}, "structure_after_r2SCAN": {"cell_angstrom": [10.5, 10.5, 28.0], "elements": "O O O O O Si Si Si Si O Si Si O O O O O O O O Si Si O O Si Si O O O O Si O O Si Si O O Si O O Si Si Si Si O Si O O O O O O Si Si O O O Si O O O O O Si O O O O O Si O O Hf O Hf Hf Hf Hf O O O O O O O O O O O Hf O O O O O O O O O O O O O O Hf Hf Hf O O O O O Hf Hf Hf O O O O O Hf Hf Hf Hf Hf Hf O Hf O Hf Hf O O O O O Hf Hf O O Hf O O O Zr Zr O O O O O Zr O O Zr O", "tags": "011010011110010011100101011000111100001111111011100001110000000000111001221111211121211221222121121212211212212121211212122122221122111121222112111111111111", "positions_angstrom": [[1.5, 6.109, 8.746], [2.065, 0.031, 12.345], [10.025, 9.902, 12.111], [9.453, 1.032, 5.419], [8.335, 8.093, 11.975], [4.208, 8.184, 6.424], [9.647, 2.476, 6.214], [7.243, 6.989, 12.462], [9.956, 8.314, 11.813], [3.849, 9.494, 10.845], [7.048, 3.904, 9.548], [3.072, 6.487, 8.612], [7.533, 4.379, 8.115], [8.04, 5.631, 12.081], [8.498, 3.562, 5.8], [2.8, 2.696, 7.738], [2.3, 1.553, 10.088], [0.26, 1.817, 11.732], [3.039, 7.981, 12.829], [9.347, 2.106, 7.777], [7.524, 4.675, 6.529], [9.152, 4.976, 11.092], [7.769, 8.031, 7.858], [10.425, 4.533, 11.927], [6.704, 9.218, 7.888], [0.086, 6.859, 9.129], [5.874, 7.05, 11.587], [3.265, 4.152, 5.654], [8.193, 6.123, 6.144], [9.105, 8.671, 5.618], [1.853, 1.511, 11.638], [6.286, 2.968, 12.299], [9.339, 0.508, 9.867], [6.74, 1.798, 11.282], [9.963, 10.041, 5.93], [0.976, 9.902, 5.411], [5.645, 8.907, 6.702], [2.952, 1.328, 8.603], [5.798, 0.502, 11.222], [2.654, 2.38, 12.762], [4.968, 5.911, 10.869], [3.363, 9.476, 12.376], [9.554, 0.763, 11.429], [6.94, 3.383, 13.749], [9.543, 5.819, 9.773], [2.338, 2.895, 6.181], [8.15, 1.328, 11.943], [3.796, 6.642, 10.039], [5.969, 5.006, 9.975], [3.351, 7.867, 7.777], [0.69, 3.065, 6.049], [9.98, 10.101, 7.552], [4.397, 5.188, 6.292], [5.013, 10.249, 10.026], [5.922, 9.146, 9.3], [4.214, 4.914, 11.872], [5.934, 4.643, 6.089], [2.359, 10.478, 6.026], [3.961, 5.355, 7.86], [3.424, 9.337, 5.604], [2.252, 0.192, 7.658], [2.692, 1.472, 5.431], [4.458, 0.77, 8.866], [8.807, 7.499, 6.751], [10.143, 7.243, 7.614], [4.354, 6.725, 5.677], [0.078, 8.034, 10.288], [8.372, 3.727, 10.467], [6.54, 2.376, 9.756], [9.003, 0.622, 8.334], [7.481, 0.161, 7.904], [0.31, 7.507, 12.92], [4.191, 4.115, 21.839], [5.341, 2.364, 22.264], [8.177, 7.425, 18.113], [5.544, 2.206, 16.238], [0.426, 6.013, 16.973], [0.81, 9.382, 16.65], [10.59, 2.373, 22.268], [6.884, 0.574, 16.698], [4.173, 2.499, 17.936], [1.694, 2.257, 18.638], [2.898, 2.371, 22.214], [3.836, 5.96, 14.73], [5.661, 4.115, 20.45], [9.951, 0.327, 17.177], [6.351, 4.196, 16.634], [5.66, 7.616, 20.447], [10.587, 9.372, 22.262], [5.759, 9.332, 16.969], [8.145, 9.371, 22.213], [8.187, 7.62, 20.256], [5.662, 0.618, 20.445], [7.297, 9.361, 18.549], [2.896, 9.368, 22.21], [10.494, 5.748, 15.097], [1.416, 4.144, 16.89], [2.94, 0.623, 20.255], [1.88, 5.032, 13.591], [2.938, 7.622, 20.25], [1.878, 9.364, 18.4], [5.338, 9.367, 22.26], [5.335, 5.865, 22.262], [6.966, 7.629, 16.594], [5.674, 6.192, 15.459], [1.526, 9.373, 20.737], [3.244, 0.638, 18.128], [8.189, 4.119, 20.258], [10.586, 5.869, 22.264], [4.399, 0.35, 16.363], [8.144, 5.874, 22.213], [4.509, 7.871, 16.351], [6.779, 2.367, 20.738], [8.218, 0.826, 18.097], [1.529, 2.374, 20.739], [4.141, 5.687, 17.765], [6.898, 5.924, 18.712], [8.19, 0.622, 20.257], [9.947, 7.95, 17.255], [8.148, 2.371, 22.214], [2.989, 4.142, 18.174], [4.188, 7.616, 21.836], [9.439, 7.62, 21.841], [7.709, 4.155, 18.075], [6.775, 5.867, 20.738], [9.442, 4.119, 21.842], [2.894, 5.872, 22.206], [4.194, 0.617, 21.838], [1.744, 5.984, 18.646], [0.495, 2.262, 16.852], [6.777, 9.368, 20.738], [0.41, 7.622, 20.451], [1.94, 0.798, 16.567], [6.903, 2.338, 18.652], [1.864, 7.424, 16.4], [5.831, 4.534, 14.164], [9.442, 0.622, 21.842], [3.291, 7.512, 17.968], [0.412, 0.626, 20.451], [2.94, 4.117, 20.253], [1.524, 5.871, 20.734], [0.624, 2.424, 14.88], [4.152, -0.258, 13.593], [0.41, 4.121, 20.449], [3.722, 4.182, 13.576], [2.768, 0.827, 14.504], [9.15, 2.712, 17.546], [3.891, 2.585, 15.07], [6.762, 7.041, 14.016], [4.448, 9.344, 18.474], [9.178, 5.56, 17.792], [10.475, 4.111, 13.854], [1.595, 9.522, 14.851], [8.485, 3.789, 13.953], [1.889, 7.03, 14.091], [6.668, 2.101, 14.679]]}, "run_times": ["melt and quench of 2 cells with the learned potential PET-MAD, 64 runs (156 atoms): 1,876 to 5,556 s each on 4 vCPUs (AMD EPYC, Intel Xeon).", "r²SCAN relaxation, 128 runs (156 atoms): 100 to 693 s each on 16 vCPUs (AMD EPYC, Intel Xeon).", "HSE06 single point, 4 runs (156 atoms): 367 to 879 s each on 16 vCPUs (AMD EPYC, Intel Xeon)."]}